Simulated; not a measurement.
{"formula": "Cs2UCl5F", "space_group": "Cm", "property": "band gap", "method": {"name": "HSE06, without phonons or spin–orbit coupling", "program": "dft", "known_error": "We have no test on such magnets, and in our tests on four magnetic dioxides of actinides HSE06 missed the measured gap by 0.3 eV on average."}, "notes": ["The least direct gap is taken within one spin.", "Spin–orbit coupling, which is left out, splits a partly filled f shell, and may change this gap markedly.", "Coordinates of k are in the reciprocal axes of the conventional cell.", "The remaining notes are on the crystal's structure and ground state.", "The ground state's moments on uranium are the spins alone, without the orbital moments that spin–orbit coupling brings. The real moments on uranium, and their order, may be quite different, or they may vanish.", "An order of f orbitals can distort a crystal far more here than it really does.", "r²SCAN+U can choose the wrong magnetic order, or give one to a crystal that really has none."], "caution": "The crystal's structure or ground state is in some doubt; see the notes after the results.", "structure": {"cell": {"a": 12.783, "b": 7.663, "c": 7.822, "beta": 127.35}, "sites": [["Cs", "2a", 0, 0, 0], ["Cs", "2a", 0.4954, 0, 0.4543], ["U", "2a", 0.2459, 0, 0.7098], ["Cl", "2a", 0.5013, 0, 0.0041], ["Cl", "4b", 0.2253, 0.2411, 0.933], ["Cl", "4b", 0.2698, 0.2461, 0.4952], ["F", "2a", 0.0455, 0, 0.4556]], "relaxed_in": "r²SCAN+U (U = 1 eV on uranium)", "starting_structure": "a calculated one from the Alexandria database"}, "values": {"band_gap_eV": 3.41, "gap_type": "indirect", "valence_top_at": "zone-boundary point k = (0, 0, 0.5)", "conduction_bottom_at": "zone-boundary point k = (1, 0, −0.5)", "least_direct_gap_eV": 3.44, "least_direct_gap_at": "zone-boundary point k = (1, 0, 0)", "band_gap_with_spin_orbit_eV": null, "sizes_of_the_largest_moments_within_atomic_spheres_μB": {"U": 1.6}}, "ground_state": {"method": "r²SCAN+U", "program": "dft", "energy_above_hull_meV_per_atom": 23, "band_gap_eV": 2.03, "band_gap_with_spin_orbit_eV": 1.68, "magnetic_order": "ferromagnetic", "kind_of_order_is_decided_in_this_method": false}, "notes_on_the_results": {"notes": ["Both edges belong to the majority spin.", "HSE06 with spin–orbit coupling isn't set up here for magnets. The change that the coupling makes in r²SCAN+U would leave a gap of 3.06 eV, but what it does to this partly filled shell there needn't hold in HSE06.", "The remaining notes are on the crystal's structure and ground state.", "The crystal's relaxation moved far from the starting structure.", "The crystal's relaxation began in space group I4mm with 9 atoms in the primitive cell, and didn't keep that symmetry.", "The magnetic order is undecided, since the lowest states are too close to rank with confidence. The spins lie 7.5 Å or more apart and hardly couple, so they would be paramagnetic at all but the lowest temperatures."]}, "run_times": {"this_property": ["HSE06 single point with band energies, 2 runs (9 atoms, 3×3×3 k-mesh, bands at 6 k-points, spin-polarised): 3.2 to 3.6 min each on 16 vCPUs (AMD EPYC).", "PBEsol+U single point, 2 runs (9 atoms, 2×2×2 k-mesh, spin-polarised): 11 to 76 s each on 4 vCPUs (Intel Xeon).", "PBEsol+U search for the lowest filling of the orbitals (9 atoms, 2×2×2 k-mesh, spin-polarised, light settings): 65 s on 4 vCPUs (Intel Xeon).", "Together these used 2.0 vCPU-hours."]}}